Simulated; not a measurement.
{"material": "amorphous Zr₇₆Ta₁₃Nb₁₁ oxide", "family": "optical oxide films and glasses", "design": {"base": "Zr", "second": "Ta", "second_percent": 13, "third": "Nb", "third_percent": 11, "fourth": null, "fourth_percent": 0}, "nominal_atomic_percent": {"Nb": 3.53, "O": 67.95, "Ta": 4.17, "Zr": 24.36}, "method": "One cell of this glass, which learned potentials quenched from the melt and DFT then relaxed. One cell's values scatter about the glass's. Springs kept the hot anions from pairing. So fast a quench leaves more disorder than a real glass has, and the composition may really crystallise or unmix. VASP then calculated the cells in r²SCAN+rVV10 at one k-point, without spin. A cell counts as relaxed if no force is over 0.15 eV/Å. A learned potential proposes how the ions follow a strain or a field, and directions in which it slides are pinned. That can leave one cell's modulus a fifth too high. The moduli are Voigt's averages, an upper bound. Neighbours are counted within 1.32 times the cation's usual distance to its three nearest anions, and their means are over the cations. The mean bond length averages each kind of bond's median. The formation energy is from the elements' crystals and molecules, whose runs had their own cutoff and k-meshes, with no correction. The electrons' responses are plain r²SCAN's. The spectrum is of independent electrons on a finer mesh, with the empty bands raised by HSE06's shift. Tauc's line is fitted where α is 30,000 to 200,000 per cm, and no gap is given where it ends well below the cells' lowest transitions. The index is at 633 nm, from ε∞ in a finite field, with that spectrum's dispersion.", "check_against_measurements": {"summary": "Against measurements on dense films and bulk glasses of oxides and oxynitrides, this method's mean error, and its root-mean-square error in a change, were: density 1% low and 5% (45 cases); Young's modulus 18% low and 21% (29 cases); index 1% high and 3% (34 cases); dielectric constant κ 3% low and 37% (76 cases); Tauc gap 13% low and 23% (31 cases, and 1 with no value). Over amorphous materials of all sorts, they were 1% high and 2% for 50 bond lengths, and 1% high and 13% for 53 coordination numbers. No formation energy or thermal conductivity was compared.", "properties": {"density": {"bar": "met", "least_change_taken_as_resolved": "12%"}, "Young's modulus": {"bar": "missed, with an error in a change of 21% (23% among films), against a bar of 11% and 64% for predicting no change", "least_change_taken_as_resolved": "26%"}, "refractive index": {"bar": "missed, with an error in a change of 4.1% among films, against a bar of 3.5% and 19% for predicting no change", "least_change_taken_as_resolved": "7%"}, "dielectric constant κ": {"bar": "missed, with an error in a change of 37% (45% among films), against a bar of 15% and 90% for predicting no change", "least_change_taken_as_resolved": "57%"}, "Tauc gap": {"bar": "missed, with an error in a change of 23%, against a bar of 9% and 39% for predicting no change", "least_change_taken_as_resolved": "26%"}, "mean bond length": {"bar": "missed, with an error in a change of 2.7% among films, against a bar of 2% and 22% for predicting no change", "least_change_taken_as_resolved": "4%"}, "mean coordination number": {"bar": "missed, with an error in a change of 13% (15% among films), against a bar of 10% and 69% for predicting no change", "least_change_taken_as_resolved": "17%"}}}, "known_limit": "In the comparison with measurements, five of nine films with much La or Zr had a calculated κ of 1.6 to 1.8 times the measured one, though two of LaLuO₃ had a third too little. So a rise in κ that comes from adding either may not be real.", "atoms_in_the_cell": {"Nb": 3, "O": 70, "Ta": 5, "Zr": 25}, "density_g_per_cm3": 5.739, "youngs_modulus_gpa": 103.905, "mean_coordination": 6.303, "mean_bond_length_angstrom": 2.085, "formation_energy_ev_per_atom": -3.47, "bulk_modulus_gpa": 93.392, "shear_modulus_gpa": 39.52, "failures": [], "structure_from_the_learned_potential": {"cubic_cell_side_angstrom": 11.016, "positions_angstrom": {"Nb": [[4.541, 4.13, 3.585], [5.456, 5.755, 6.731], [4.603, 9.388, 9.386]], "O": [[4.205, 5.759, 0.119], [9.038, 0.191, 5.814], [2.706, 8.831, 9.963], [3.775, 3.717, 1.917], [2.753, 7.683, 2.069], [9.79, 8.477, 5.265], [3.222, 1.496, 0.426], [5.433, 1.049, 1.91], [1.315, 3.069, 1.286], [10.577, 0.544, 0.339], [6.272, 9.526, 5.209], [0.405, 4.387, 3.775], [9.346, 8.751, 0.872], [4.821, 7.174, 5.616], [2.261, 9.075, 6.729], [4.107, 9.062, 4.148], [0.854, 0.671, 8.176], [0.331, 4.187, 7.412], [7.144, 6.101, 7.129], [9.03, 2.428, 1.456], [3.185, 10.983, 2.856], [6.769, 3.5, 3.24], [8.916, 2.305, 9.827], [1.278, 3.268, 9.537], [7.6, 7.253, 1.964], [8.044, 10.858, 0.844], [8.283, 8.485, 7.304], [3.084, 5.002, 4.211], [4.936, 5.302, 8.437], [9.163, 4.814, 1.958], [4.527, 3.361, 10.388], [6.378, 1.855, 6.588], [5.401, 10.627, 10.613], [6.892, 4.927, 0.835], [8.658, 3.231, 6.759], [5.645, 10.246, 7.711], [3.064, 2.5, 7.376], [7.896, 7.024, 10.386], [4.183, 0.12, 5.696], [5.718, 1.666, 9.05], [0.189, 8.267, 7.689], [9.889, 4.734, 10.661], [6.103, 9.479, 2.431], [0.419, 2.183, 5.985], [1.823, 7.554, 4.486], [8.15, 0.562, 8.18], [0.904, 9.675, 1.825], [7.314, 4.246, 9.484], [10.448, 9.829, 9.388], [3.387, 10.754, 8.531], [6.895, 1.021, 4.116], [10.783, 7.116, 10.318], [0.8, 9.963, 4.734], [7.463, 7.071, 4.526], [5.666, 4.267, 5.519], [5.388, 7.994, 10.67], [8.606, 4.912, 4.872], [4.123, 2.251, 3.961], [2.015, 5.737, 9.691], [9.608, 6.241, 8.064], [10.859, 6.252, 5.716], [5.477, 5.904, 3.132], [9.436, 0.116, 3.071], [1.789, 5.539, 1.161], [7.861, 9.487, 9.759], [10.836, 6.932, 2.484], [0.827, 1.525, 3.229], [6.831, 2.332, 0.424], [4.684, 8.012, 8.079], [9.474, 2.538, 4.235]], "Ta": [[10.217, 10.287, 1.585], [5.087, 1.606, 10.958], [0.524, 8.172, 5.791], [8.281, 3.748, 0.162], [1.279, 2.454, 7.798]], "Zr": [[10.711, 3.041, 2.425], [1.403, 9.767, 8.54], [7.124, 8.859, 0.597], [2.217, 9.253, 3.282], [2.773, 7.069, 0.13], [0.1, 5.321, 9.165], [7.547, 2.529, 8.303], [7.437, 2.821, 5.104], [5.061, 0.011, 3.78], [5.861, 7.92, 3.719], [7.483, 1.29, 2.178], [10.406, 4.048, 5.565], [4.314, 9.102, 6.326], [2.719, 4.005, 10.952], [9.631, 6.652, 0.963], [2.716, 1.868, 2.364], [9.034, 0.177, 9.951], [1.51, 6.048, 3.086], [7.577, 10.219, 6.691], [4.602, 1.15, 7.393], [6.024, 5.804, 10.205], [9.308, 8.062, 9.092], [8.832, 6.813, 6.061], [7.535, 5.452, 3.073], [10.595, 0.664, 4.788]]}}, "structure_relaxed_by_dft": {"cubic_cell_side_angstrom": 10.987, "positions_angstrom": {"Nb": [[4.447, 4.181, 3.745], [5.364, 5.755, 6.722], [4.691, 9.215, 9.343]], "O": [[3.842, 5.926, 0.206], [9.024, 0.249, 5.854], [2.774, 8.809, 9.91], [3.356, 4.008, 2.141], [2.711, 7.502, 2.047], [9.707, 8.493, 5.307], [3.215, 1.763, 0.372], [5.398, 1.119, 1.822], [1.213, 3.03, 1.233], [10.601, 0.61, 0.403], [6.279, 9.504, 5.177], [0.447, 4.304, 3.767], [9.415, 8.644, 1.278], [4.874, 7.184, 5.537], [2.217, 9.082, 6.581], [4.115, 9.051, 4.033], [0.808, 0.647, 8.065], [0.4, 4.174, 7.319], [7.064, 6.066, 7.105], [8.934, 2.489, 1.446], [3.155, 10.949, 2.727], [6.703, 3.504, 3.264], [8.959, 2.344, 9.753], [1.292, 3.216, 9.468], [7.138, 7.253, 2.035], [8.18, 10.797, 0.832], [8.243, 8.444, 7.361], [3.077, 5.001, 4.594], [4.797, 5.257, 8.409], [9.191, 4.889, 1.913], [4.62, 3.627, 10.609], [6.414, 1.742, 6.558], [5.256, 10.692, 10.482], [6.864, 4.884, 0.879], [8.65, 3.213, 6.755], [5.665, 10.133, 7.705], [3.082, 2.462, 7.292], [8.434, 7.047, 10.672], [4.192, 0.117, 5.614], [5.569, 1.85, 8.989], [0.217, 8.254, 7.625], [9.947, 4.711, 10.57], [6.198, 9.635, 2.421], [0.446, 2.184, 5.912], [1.903, 7.501, 4.501], [8.063, 0.525, 8.236], [1.014, 9.54, 1.613], [7.234, 4.241, 9.463], [10.551, 9.789, 9.451], [3.396, 10.654, 8.35], [6.872, 1.03, 4.045], [0.138, 7.202, 10.277], [0.755, 9.878, 4.548], [7.482, 7.026, 4.488], [5.617, 4.2, 5.589], [5.643, 7.929, 10.448], [8.557, 4.858, 4.842], [4.093, 2.227, 3.871], [2.041, 5.626, 9.594], [9.613, 6.215, 8.075], [10.797, 6.233, 5.696], [5.387, 5.813, 3.231], [9.424, 0.151, 3.094], [1.201, 5.594, 1.096], [8.004, 9.425, 9.797], [10.893, 6.951, 2.819], [0.798, 1.458, 3.172], [6.87, 2.278, 0.3], [4.527, 7.912, 7.962], [9.454, 2.513, 4.219]], "Ta": [[10.289, 10.285, 1.653], [5.088, 1.633, 10.899], [0.505, 8.124, 5.712], [8.294, 3.82, 0.094], [1.299, 2.427, 7.719]], "Zr": [[10.63, 3.012, 2.408], [1.465, 9.751, 8.446], [7.308, 8.747, 0.655], [2.229, 9.16, 3.182], [2.24, 7.15, 0.061], [0.144, 5.242, 9.043], [7.523, 2.511, 8.276], [7.424, 2.782, 5.076], [5.034, 0.03, 3.699], [5.921, 7.953, 3.65], [7.462, 1.235, 2.107], [10.358, 4.042, 5.521], [4.282, 9.064, 6.246], [2.603, 4.042, 0.012], [10.085, 6.574, 1.019], [2.649, 1.887, 2.365], [9.136, 0.202, 9.93], [1.609, 5.947, 3.148], [7.565, 10.181, 6.669], [4.582, 1.088, 7.341], [5.585, 5.455, 10.317], [9.392, 8.032, 9.104], [8.759, 6.808, 6.061], [7.478, 5.415, 3.018], [10.578, 0.64, 4.795]]}}, "run_times": ["melt and quench on the learned potential PET-MAD-S 1.6 (with VASP's single points, to correct its pressure), 6 runs (100 to 103 atoms): 6,651 to 7,419 s each on 4 vCPUs (AMD EPYC).", "r²SCAN+rVV10 relaxation in VASP, 6 runs (100 to 103 atoms): 560 to 1,359 s each on 16 vCPUs (AMD EPYC, Intel Xeon).", "r²SCAN response to a field in VASP, 4 runs (100 to 103 atoms): 1,219 to 3,353 s each on 16 vCPUs (AMD EPYC, Intel Xeon).", "r²SCAN+rVV10 force constants in VASP, 4 runs (100 to 103 atoms): 613 to 800 s each on 16 vCPUs (AMD EPYC).", "r²SCAN+rVV10 elastic constants in VASP, 6 runs (100 to 103 atoms): 814 to 1,686 s each on 16 vCPUs (AMD EPYC, Intel Xeon).", "HSE06 levels in VASP, 4 runs (100 to 103 atoms): 349 to 423 s each on 16 vCPUs (AMD EPYC, Intel Xeon).", "r²SCAN optical spectrum in VASP, 4 runs (100 to 103 atoms): 859 to 1,575 s each on 16 vCPUs (AMD EPYC, Intel Xeon)."]}